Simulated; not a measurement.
{"formula": "SrCuTeF", "space_group": "P4/nmm", "property": "point defect", "of": {"defect": "Sr on Cu's site"}, "method": {"name": "DD-RSH-CAM supercell at one k-point, with the atoms held where r²SCAN left them after a search in PBEsol, and corrected for its size", "program": "VASP 6.6.1, with our DFT code for the band gap and the permittivities, and pydefect 0.10.1 for the correction", "known_error": "This sort of defect wasn't checked systematically, but donors' levels deeper than 0.1 eV were 0.4 eV from measured ones on average, and anion vacancies' 0.2 eV."}, "notes": ["Charges from +1 to −3 were calculated, in a supercell of 48 atoms whose images lie 9.5 Å apart. There, at one mean-value k-point, away from Γ, VASP relaxed 21 defect structures with PBEsol, and then, with r²SCAN, the best at each charge that the defect held. A relaxation stops, often at its first step in the second functional, once it is predicted to gain under 4 meV more in the first or 8 meV in the second, and that gain is counted. One that runs out of steps may have up to 50 meV left. The size correction (after Kumagai and Oba) uses a static permittivity of 12.1 to 13.1 by axis.", "VASP then ran DD-RSH-CAM on four of the defect's structures and on the perfect cell, with the atoms held. Those are the states that were stable in r²SCAN or might become so, and the hybrid hasn't tested any other charge. The valence-band top is the perfect cell's highest level, moved by r²SCAN's step from its k-point to the true top, and the gap of 3.2 eV is DD-RSH-CAM's by our DFT code. These values leave out spin–orbit coupling, which narrows the ground state's gap by 0.15 eV. DD-RSH-CAM's share of exact exchange falls from 100% at short range to 17% at long range, which is the inverse of the crystal's electronic permittivity, and is half way between at 0.4 Å. In our tests DD-RSH-CAM gives Cu₂O its measured gap, but makes those of CuCl, CuBr and CuI 0.5 to 0.8 eV too wide.", "This Sr has its usual valence at a charge of +1, so at −1 and −3 the last electrons may be trapped on the host's atoms beside it. Only the nearest neighbours are listed, so longer bonds may be left out.", "The remaining notes are on the crystal's structure and ground state.", "r²SCAN puts Cu's and Ag's filled d levels too high, so such a compound's gap is typically 0.6 to 1.1 eV too narrow, and can close.", "With spin–orbit coupling a gap in r²SCAN is usually too narrow, so it needn't be nearer the real one than the gap without."], "caution": "Some of these results are doubtful; see the notes after them.", "values": {"host_band_gap_eV": 3.24, "stable_charges": null, "transition_levels": [{"charges": "+1/-1", "above_valence_band_eV": null, "below_conduction_band_eV": null}, {"charges": "-1/-3", "above_valence_band_eV": null, "below_conduction_band_eV": null}]}, "structure": {"origin_choice": 2, "cell": {"a": 4.24, "c": 9.206}, "sites": [["Sr", "2c", 0.25, 0.25, 0.3542], ["Cu", "2a", 0.75, 0.25, 0], ["Te", "2c", 0.25, 0.25, 0.8262], ["F", "2b", 0.75, 0.25, 0.5]], "relaxed_in": "r²SCAN", "starting_structure": "a calculated one from the Materials Project"}, "ground_state": {"method": "r²SCAN", "program": "our DFT code", "energy_above_hull_meV_per_atom": 11, "magnetic_order": "none"}, "notes_on_the_results": {"notes": ["As the Fermi level rises through the gap, the defect's charge seems to go from +1 to −1, then −3. (+1/−1) isn't settled: at a charge of 0, the search for a trapped electron found only one that has at most a quarter of its orbital on any one atom, and whose depth this method can't give. Such a carrier can still be a small polaron that one atom shares with its neighbours. By r²SCAN or r²SCAN+rVV10, with the self-interaction taken out, most that we examined had over two thirds of their orbital on seven atoms. Whatever that state's energy, the charges +1 and −1 cross 2.38 eV above the valence-band top and 0.86 eV below the conduction-band bottom, so the donor level is at least that deep. The charge of −1 may not be stable at all, since the state at a charge of 0 may lie lower. (−1/−3) isn't settled, and came out 3.07 eV above the valence-band top and 0.17 eV below the conduction-band bottom. It takes more than one electron at once, but there the charge −2 lies 0.04 eV higher, so near that a negative U isn't shown.", "Counting from the valence-band top, the study from r²SCAN's energies, in HSE06's gap of 2.5 eV, has (+1/−1) unsettled at 1.86 eV; (−1/−2) at 2.36 eV; (−2/−3) at 2.42 eV. That puts (−1/−2) 0.19 eV and (−2/−3) 0.12 eV below HSE06's conduction-band bottom. Not all of that study's levels are settled.", "At a charge of +1, it has 4 Te at 2.89 to 3.07 Å and 4 Cu at 3.34 to 3.49 Å, where Cu had 4 Te at 2.66 Å and 4 Cu at 3.00 Å, and lies 0.5 Å off the site, and 2 Cu atoms have moved 0.9 Å away from the defect's site. At a charge of −1, it has 5 Cu at 2.87 to 3.34 Å, 4 Te at 2.98 to 3.03 Å and 3 Sr at 3.84 to 3.93 Å, where Cu had 4 Te at 2.66 Å, 4 Cu at 3.00 Å and 3 Sr at 3.89 Å, and lies 0.3 Å off the site, and one Cu atom has moved 1.2 Å towards the defect's site. At a charge of −3, it has 6 Cu at 2.91 to 3.36 Å, 4 Te at 3.02 to 3.10 Å and 2 Sr at 3.80 to 3.91 Å, where Cu had 4 Te at 2.66 Å, 4 Cu at 3.00 Å and 2 Sr at 3.89 Å, and 2 Cu atoms have moved 1.3 Å towards the defect's site.", "That near the conduction-band bottom, and at so high a charge, (−1/−3) may not lie in the gap at all, given the error of the correction for the cell's size."]}, "run_times": {"this_property": ["Our DFT code, r²SCAN DFPT permittivity and Born charges with their ground state (8 atoms, 100 k-points, further k-points of its own for the field's response): 52 s on 4 vCPUs (AMD EPYC).", "Our DFT code, RPA@r²SCAN dielectric matrix at one q-point with its ground state (8 atoms, 4 k-points, 690 empty bands, 150 eV screening cutoff): 11 s on 16 vCPUs (AMD EPYC).", "Our DFT code, DD-RSH-CAM single point (8 atoms, 64 k-points): 23 s on 16 vCPUs (AMD EPYC).", "Our DFT code, r²SCAN single point (8 atoms, 64 k-points): 6 s on 4 vCPUs (AMD EPYC).", "Our DFT code, HSE06 single point (8 atoms, 64 k-points): 17 s on 16 vCPUs (AMD EPYC).", "Our DFT code, r²SCAN single point with band energies (8 atoms, 128 k-points, bands at 4 k-points): 9 s on 4 vCPUs (AMD EPYC).", "Our DFT code, r²SCAN DFPT Γ-point phonons, permittivity and Born charges with their ground state (8 atoms, 100 k-points, further k-points of its own for the field's response): 28 s on 16 vCPUs (AMD EPYC).", "pydefect, finite-size charge corrections, 35 runs: 2 to 5 s each on 4 vCPUs (AMD EPYC), summing to 1.7 min.", "Its runs, timed or not, include those on the perfect crystal, and the semilocal search for the defect's structures."]}}